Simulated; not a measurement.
{"formula": "BaHfRuO6", "space_group": "P312", "property": "a calculation that gave no result", "of": {"calculation": "magnetocrystalline anisotropy", "settings": {"functional": "r2SCAN", "self-consistent": false}}, "method": {"name": "magnetocrystalline anisotropy, for the crystal as relaxed in r²SCAN", "program": "dft"}, "notes": ["The remaining notes are on the crystal's structure and ground state.", "The magnetic orders were compared without spin–orbit coupling, which is strong on Ru, and can change which is lowest.", "r²SCAN can choose the wrong magnetic order, or give one to a crystal that really has none."], "caution": "The crystal's structure or ground state is in some doubt; see the notes after the results.", "structure": {"cell": {"a": 5.355, "c": 5.682}, "sites": [["Ba", "1a", 0, 0, 0], ["Hf", "1d", "1/3", "2/3", 0.5], ["Ru", "1f", "2/3", "1/3", 0.5], ["O", "6l", 0.3998, 0.0212, 0.6957]], "relaxed_in": "r²SCAN", "starting_structure": "a calculated one from the Alexandria database"}, "ground_state": {"method": "r²SCAN", "program": "dft", "energy_above_hull_meV_per_atom": 115, "magnetic_order": "ferromagnetic", "kind_of_order_is_decided_in_this_method": false}, "notes_on_the_results": {"notes": ["The anisotropy is not settled, since r²SCAN loses the gap that the crystal has in its ground state; and since the spins' response to spin–orbit coupling could not be solved in second variation. The finest k-mesh has 256 points, with a smearing of 0.1 eV.", "The remaining notes are on the crystal's structure and ground state.", "The magnetic order is undecided, since the lowest states are too close to rank with confidence.", "A distortion to a lower symmetry strains the crystal by up to 1.4% and shifts atoms by up to 0.04 Å, which is averaged out in the structure that is given.", "Without a U, the gap in r²SCAN of a compound with moments on an open d shell can be several times too narrow."]}, "run_times": {"this_calculation": ["r²SCAN single point with force-theorem magnetic anisotropy, stopped by an error (9 atoms, 256 k-points, spin-polarised): 62 s on 16 vCPUs (AMD EPYC).", "r²SCAN single point (9 atoms, 256 k-points, spin-polarised): 37 s on 16 vCPUs (AMD EPYC).", "pymatgen, Ewald sums of magnetic dipoles: 1 s on 4 vCPUs (AMD EPYC).", "Together these used 26 vCPU-minutes."]}}